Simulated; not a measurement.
{"formula": "Hf2ZrCo2Pd2As4", "space_group": "Pm", "property": "relaxed structure and formation energy", "method": {"name": "r²SCAN", "program": "dft", "known_error": "On magnetic metals in our tests, it missed measured formation enthalpies by 0.08 eV per atom and volumes by 2% on average. Its competing phases and elements may have used any of our builds. Put on one zero, their energies agreed within 0.13 meV per atom in nine of ten, but about one magnetic run in fifty ended in another state."}, "notes": ["A learned potential took the relaxation's first steps, and DFT finished it. No distortion of lower symmetry was looked for, except any that an order of spins or orbitals brings, so the crystal may be unstable against one.", "The values with spin–orbit coupling rest on a further run, with no atom moved and the spins started along c. All the others leave it out.", "The hull is built from a list of measured and predicted phases of these elements, in the same method. Most of those were relaxed by a learned potential and then loosely by DFT, which in a few left the potential's cell as it was.", "In our tests the cohesive energies of 22 transition metals missed by 0.4 eV per atom on average, and a compound carries its elements' errors in proportion.", "The states at the Fermi level are averaged over about 0.1 eV.", "A label such as Hf1 counts that element's sites, in the structure's order.", "Our list of phases has no other structure of this formula, so none was compared.", "r²SCAN puts the magnetic metals Cr, Fe and Co too low in energy beside many of their compounds, so one that has been made can seem unstable, most of all where that element is among its competing phases. In our tests, the formation energies of CoSb, Co₂P, Zr₂Co, HfCo₂, FeGe, FeSi and Cr₃Si lay about 0.1 to 0.2 eV per atom above measured ones, but those of Pt's alloys with Cr or Fe (CrPt₃, FePt, FePt₃ and Fe₃Pt) lay about as far below.", "r²SCAN can give a metal moments that are too large, or that the real one lacks, and can choose the wrong order."], "caution": "Some of these results are doubtful; see the notes after them.", "structure": {"cell": {"a": 6.495, "b": 3.898, "c": 7.332, "beta": 92.15}, "sites": [["Hf", "1a", 0, 0, 0], ["Hf", "1b", 0.4549, 0.5, 0.5256], ["Zr", "1a", 0.5106, 0, 0.1389], ["Co", "1a", 0.6081, 0, 0.7755], ["Co", "1b", 0.3486, 0.5, 0.8839], ["Pd", "1a", 0.1268, 0, 0.3935], ["Pd", "1b", 0.8242, 0.5, 0.2641], ["As", "1a", 0.2426, 0, 0.7198], ["As", "1a", 0.7379, 0, 0.4775], ["As", "1b", 0.2262, 0.5, 0.188], ["As", "1b", 0.7183, 0.5, 0.9156]], "relaxed_in": "r²SCAN", "before_relaxation": {"source": "a calculated one from the Open Quantum Materials Database", "space_group": "Pm", "cell": {"a": 6.505, "b": 3.907, "c": 7.404, "beta": 91.89}, "sites": [["Hf", "1a", 0, 0, 0], ["Hf", "1b", 0.4541, 0.5, 0.5232], ["Zr", "1a", 0.5129, 0, 0.1373], ["Co", "1a", 0.6039, 0, 0.7735], ["Co", "1b", 0.3486, 0.5, 0.8795], ["Pd", "1a", 0.1291, 0, 0.3936], ["Pd", "1b", 0.8235, 0.5, 0.2632], ["As", "1a", 0.2396, 0, 0.7193], ["As", "1a", 0.7405, 0, 0.4781], ["As", "1b", 0.2271, 0.5, 0.1842], ["As", "1b", 0.7242, 0.5, 0.9046]]}}, "values": {"formation_energy_eV_per_atom": -0.77, "energy_above_hull_meV_per_atom": 44, "cohesive_energy_eV_per_atom": 5.09, "band_gap_eV": 0.0, "states_at_fermi_level_per_eV_per_atom": 0.33, "unenhanced_sommerfeld_coefficient_mJ_per_K2_per_mol_of_atoms": 0.78, "density_g_per_cm3": 9.66, "volume_Å3_per_atom": 16.86, "magnetic_order": "antiferromagnetic", "kind_of_order_is_decided_in_this_method": false, "net_moment_μB_per_formula_unit": 0.0, "formation_energy_with_spin_orbit_eV_per_atom": -0.768, "band_gap_with_spin_orbit_eV": 0.0, "states_at_fermi_level_with_spin_orbit_per_eV_per_atom": 0.34, "dimensions_of_bonding": 3, "is_polar": true, "nearest_neighbours_Å": {"Co–As": 2.3, "Pd–As": 2.48, "Hf–As": 2.64, "Zr–As": 2.72}, "neighbours": {"Hf1": "5 As (1 at 2.64, 2 at 2.73 and 2 at 2.78 Å), 3 Pd (1 at 2.97 and 2 at 3.00 Å), 3 Co (1 at 2.98 and 2 at 3.13 Å) and 2 Zr at 3.37 and 3.43 Å", "Hf2": "5 As (2 at 2.71, 2 at 2.81 and 1 at 2.84 Å), 3 Co (1 at 2.74 and 2 at 2.83 Å), 3 Pd (2 at 3.02 and 1 at 3.13 Å) and 2 Zr at 3.47 Å [1 more As at 3.28 Å]", "Zr": "5 As (2 at 2.72, 1 at 2.84 and 2 at 2.91 Å), 3 Co (1 at 2.76 and 2 at 2.87 Å), 3 Pd (2 at 2.94 and 1 at 3.17 Å) and 4 Hf (1 at 3.37, 1 at 3.43 and 2 at 3.47 Å) [1 more As at 3.47 Å]", "Co1": "4 As (2 at 2.30, 1 at 2.37 and 1 at 2.39 Å), 2 Co at 2.71 Å, 1 Zr at 2.76 Å and 3 Hf (2 at 2.83 and 1 at 2.98 Å) [CoAs₄ tetrahedron, angles 103 to 115°]", "Co2": "4 As (2 at 2.38 and 2 at 2.40 Å), 2 Co at 2.71 Å, 3 Hf (1 at 2.74 and 2 at 3.13 Å) and 2 Zr at 2.87 Å [CoAs₄ tetrahedron]", "Pd1": "4 As (1 at 2.48, 2 at 2.56 and 1 at 2.62 Å), 2 Pd at 2.90 Å, 3 Hf (1 at 2.97 and 2 at 3.02 Å) and 1 Zr at 3.17 Å [PdAs₄ tetrahedron, angles 92 to 120°]", "Pd2": "4 As (2 at 2.57, 1 at 2.62 and 1 at 2.69 Å), 2 Pd at 2.90 Å, 2 Zr at 2.94 Å and 3 Hf (2 at 3.00 and 1 at 3.13 Å)", "As1": "3 Co (2 at 2.38 and 1 at 2.39 Å), 1 Pd at 2.48 Å and 3 Hf (1 at 2.64 and 2 at 2.81 Å)", "As2": "1 Co at 2.37 Å, 3 Pd (2 at 2.57 and 1 at 2.62 Å), 2 Hf at 2.71 Å and 1 Zr at 2.84 Å", "As3": "1 Co at 2.40 Å, 3 Pd (2 at 2.56 and 1 at 2.69 Å), 2 Zr at 2.72 Å and 3 Hf (2 at 2.78 and 1 at 2.84 Å)", "As4": "3 Co (2 at 2.30 and 1 at 2.40 Å), 1 Pd at 2.62 Å, 2 Hf at 2.73 Å and 2 Zr at 2.91 Å"}, "shortest_distances_of_other_pairs_Å": {"Hf–Hf": 3.9, "Zr–Zr": 3.9}, "lowest_mixture_of_other_formulas": [{"formula": "HfCoAs", "space_group": "F-43m", "share_of_atoms": 0.318, "formation_energy_eV_per_atom": -0.818, "structure_is_from": "Alexandria"}, {"formula": "HfPd3", "space_group": "P6_3/mmc", "share_of_atoms": 0.242, "formation_energy_eV_per_atom": -0.881, "structure_is_from": "the Materials Project"}, {"formula": "CoAs2", "space_group": "P2_1/c", "share_of_atoms": 0.227, "formation_energy_eV_per_atom": -0.277, "structure_is_from": "the Materials Project"}, {"formula": "ZrAs", "space_group": "P6_3/mmc", "share_of_atoms": 0.182, "formation_energy_eV_per_atom": -1.332, "structure_is_from": "the Materials Project"}, {"formula": "HfAs", "space_group": "P6_3/mmc", "share_of_atoms": 0.03, "formation_energy_eV_per_atom": -1.151, "structure_is_from": "the Materials Project"}], "energy_above_that_mixture_meV_per_atom": 44}, "notes_on_the_results": {"notes": ["Through its 5 As, Hf1 shares edges with 2 Hf, 2 Zr, 3 Co and 3 Pd, and corners with 4 Hf (Hf–As–Hf 133 to 136°), 4 Zr, 5 Co and 3 Pd. Through its 5 As, Hf2 shares edges with 2 Hf, 2 Zr, 3 Co and 3 Pd, and corners with 4 Hf (Hf–As–Hf 133 to 136°), 3 Co and 5 Pd. Through its 5 As, Zr shares edges with 4 Hf, 2 Zr, 3 Co and 3 Pd, and corners with 4 Hf, 3 Co and 5 Pd. Through its 4 As, Co1 shares edges with 3 Hf, 1 Zr and 2 Co, and corners with 3 Hf, 3 Zr, 2 Co (Co–As–Co 115°) and 6 Pd. Through its 4 As, Co2 shares edges with 3 Hf, 2 Zr and 2 Co, and corners with 5 Hf, 2 Co (Co–As–Co 110°) and 6 Pd. Through its 4 As, Pd1 shares edges with 3 Hf, 1 Zr and 2 Pd, and corners with 5 Hf, 3 Zr, 6 Co and 2 Pd (Pd–As–Pd 99°). Through its 4 As, Pd2 shares edges with 3 Hf, 2 Zr and 2 Pd, and corners with 3 Hf, 2 Zr, 6 Co and 2 Pd (Pd–As–Pd 98°).", "The formation energy is relative to hcp Hf, ω-Zr (lower in r²SCAN than its usual form), ferromagnetic fcc Co (lower in r²SCAN than its usual form), fcc Pd (ferromagnetic in r²SCAN, unlike the real metal; the moments lower that metal by about 10 meV per Pd atom) and black As (not its usual form).", "The magnetic order is undecided, since the lowest states are too close to rank with confidence."]}, "run_times": {"relaxation_and_ground_state": ["The learned potential PET-OMat, first guess at the structure, which DFT may not use (11 atoms): 10 s on 4 vCPUs (AMD EPYC).", "r²SCAN single point, 2 runs (11 atoms): 30 s (180 k-points, light settings) and 37 s (48 k-points, spin-polarised) on 4 vCPUs (Intel Xeon).", "r²SCAN single point, 17 runs (spin-polarised): from 13 s (11 atoms, 180 k-points, light settings) to 4.7 min (44 atoms, 60 k-points, light settings) on 16 vCPUs, summing to 20 min.", "r²SCAN relaxation, 2 runs (spin-polarised): 53 s (22 atoms, 120 k-points, 5 steps) and 89 s (11 atoms, 210 k-points, 6 steps) on 16 vCPUs.", "r²SCAN single point, 3 runs (spin-polarised, light settings): from 66 s (22 atoms, 90 k-points) to 4.9 min (11 atoms, 180 k-points) on 16 vCPUs, summing to 9.7 min.", "r²SCAN single point with band energies (22 atoms, 252 k-points, bands at 184 k-points, spin-polarised): 2.8 min on 16 vCPUs (AMD EPYC).", "r²SCAN single point with density of states (22 atoms, 70 k-points, 560-point k-mesh for the density of states, spin-polarised): 75 s on 16 vCPUs (AMD EPYC).", "r²SCAN+SOC single point with density of states (22 atoms, 70 k-points, 560-point k-mesh for the density of states): 3.5 min on 16 vCPUs (AMD EPYC).", "Together these used 11 vCPU-hours."]}}